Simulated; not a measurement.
{"material": "amorphous Hf₃₇Zr₃₃Sr₃₀ oxynitride with 41% N", "family": "amorphous high-κ oxides", "design": {"base": "Hf", "second": "Sr", "second_percent": 30, "third": "Zr", "third_percent": 33, "fourth": null, "fourth_percent": 0, "nitrogen": 41}, "nominal_atomic_percent": {"Hf": 15.35, "N": 23.99, "O": 34.53, "Sr": 12.44, "Zr": 13.69}, "method": "One cell of this glass, which learned potentials quenched from the melt and DFT then relaxed. One cell's values scatter about the glass's. Springs kept the hot anions from pairing. So fast a quench leaves more disorder than a real glass has, and the composition may really crystallise or unmix. VASP then calculated the cells in r²SCAN+rVV10 at one k-point, without spin. A cell counts as relaxed if no force is over 0.15 eV/Å. A learned potential proposes how the ions follow a strain or a field, and directions in which it slides are pinned. That can leave one cell's modulus a fifth too high. The moduli are Voigt's averages, an upper bound. Neighbours are counted within 1.32 times the cation's usual distance to its three nearest anions, and their means are over the cations. The mean bond length averages each kind of bond's median. The formation energy is from the elements' crystals and molecules, whose runs had their own cutoff and k-meshes, with no correction. The electrons' responses are plain r²SCAN's. The spectrum is of independent electrons on a finer mesh, with the empty bands raised by HSE06's shift. Tauc's line is fitted where α is 30,000 to 200,000 per cm, and no gap is given where it ends well below the cells' lowest transitions. The index is at 633 nm, from ε∞ in a finite field, with that spectrum's dispersion.", "check_against_measurements": {"summary": "Against measurements on dense films and bulk glasses of oxides and oxynitrides, this method's mean error, and its root-mean-square error in a change, were: density 1% low and 5% (45 cases); Young's modulus 18% low and 21% (29 cases); index 1% high and 3% (34 cases); dielectric constant κ 3% low and 37% (76 cases); Tauc gap 13% low and 23% (31 cases, and 1 with no value). Over amorphous materials of all sorts, they were 1% high and 2% for 50 bond lengths, and 1% high and 13% for 53 coordination numbers. No formation energy or thermal conductivity was compared.", "properties": {"density": {"bar": "met", "least_change_taken_as_resolved": "12%"}, "Young's modulus": {"bar": "missed, with an error in a change of 21% (23% among films), against a bar of 11% and 64% for predicting no change", "least_change_taken_as_resolved": "26%"}, "refractive index": {"bar": "missed, with an error in a change of 4.1% among films, against a bar of 3.5% and 19% for predicting no change", "least_change_taken_as_resolved": "7%"}, "dielectric constant κ": {"bar": "missed, with an error in a change of 37% (45% among films), against a bar of 15% and 90% for predicting no change", "least_change_taken_as_resolved": "57%"}, "Tauc gap": {"bar": "missed, with an error in a change of 23%, against a bar of 9% and 39% for predicting no change", "least_change_taken_as_resolved": "26%"}, "mean bond length": {"bar": "missed, with an error in a change of 2.7% among films, against a bar of 2% and 22% for predicting no change", "least_change_taken_as_resolved": "4%"}, "mean coordination number": {"bar": "missed, with an error in a change of 13% (15% among films), against a bar of 10% and 69% for predicting no change", "least_change_taken_as_resolved": "17%"}}}, "known_limit": "In the comparison with measurements, five of nine films with much La or Zr had a calculated κ of 1.6 to 1.8 times the measured one, though two of LaLuO₃ had a third too little. So a rise in κ that comes from adding either may not be real.", "atoms_in_the_cell": {"Hf": 15, "N": 24, "O": 34, "Sr": 12, "Zr": 14}, "density_g_per_cm3": 6.722, "youngs_modulus_gpa": 111.176, "mean_coordination": 5.902, "mean_bond_length_angstrom": 2.276, "formation_energy_ev_per_atom": -2.731, "static_dielectric_constant": 21.61, "refractive_index": 2.305, "tauc_gap_ev": 3.282, "bulk_modulus_gpa": 97.32, "shear_modulus_gpa": 42.446, "electronic_dielectric_constant": 4.979, "hse06_gap_between_levels_at_gamma_ev": 3.169, "failures": [], "structure_from_the_learned_potential": {"cubic_cell_side_angstrom": 11.365, "positions_angstrom": {"Hf": [[7.495, 0.933, 9.344], [2.517, 1.789, 1.937], [9.926, 0.527, 0.086], [9.376, 0.869, 6.369], [1.84, 8.077, 8.864], [9.099, 3.577, 9.423], [4.902, 2.514, 10.214], [3.894, 2.157, 7.355], [10.842, 3.837, 1.163], [1.553, 6.149, 0.799], [4.086, 8.503, 5.752], [7.868, 0.254, 3.614], [10.748, 1.128, 2.87], [7.23, 7.862, 3.382], [7.489, 5.859, 0.831]], "N": [[4.448, 9.345, 1.257], [9.797, 11.203, 4.419], [8.691, 7.801, 4.758], [9.085, 2.25, 7.877], [5.853, 0.182, 4.476], [8.722, 1.081, 1.933], [6.378, 2.858, 2.766], [5.393, 7.956, 4.274], [8.635, 10.673, 10.027], [7.13, 9.828, 2.811], [8.44, 5.503, 9.254], [6.17, 1.063, 11.107], [3.652, 1.066, 9.398], [5.287, 9.551, 7.075], [5.093, 3.014, 5.889], [3.162, 9.445, 4.183], [3.541, 6.696, 1.058], [11.356, 0.041, 10.057], [6.293, 6.944, 10.793], [8.253, 10.7, 7.042], [0.014, 1.83, 0.985], [4.193, 0.633, 2.273], [5.955, 1.129, 7.983], [7.858, 1.758, 5.286]], "O": [[7.658, 4.628, 5.946], [10.905, 6.03, 1.137], [1.419, 6.324, 10.219], [3.322, 3.088, 3.32], [4.476, 3.92, 8.819], [8.705, 2.061, 10.712], [0.116, 8.79, 9.805], [2.14, 3.062, 7.092], [0.858, 6.945, 7.535], [11.363, 5.461, 5.368], [1.351, 8.376, 1.219], [2.518, 9.284, 7.365], [3.534, 2.728, 0.31], [9.588, 8.421, 7.663], [8.719, 4.179, 1.186], [6.217, 4.142, 0.044], [0.113, 8.697, 5.072], [2.728, 9.602, 10.124], [10.955, 10.979, 7.036], [1.301, 1.146, 3.543], [6.068, 6.34, 7.659], [10.769, 10.441, 1.319], [3.171, 6.651, 5.965], [5.299, 9.837, 10.021], [6.696, 5.866, 2.63], [6.97, 3.233, 9.081], [1.674, 6.774, 3.363], [1.498, 4.219, 1.386], [3.537, 0.358, 6.648], [3.654, 7.258, 9.175], [10.622, 3.117, 3.241], [2.257, 0.235, 0.503], [10.836, 3.939, 10.417], [8.401, 7.542, 1.449]], "Sr": [[1.366, 2.075, 10.08], [8.406, 3.954, 3.789], [10.387, 6.651, 10.154], [1.333, 3.543, 4.704], [4.521, 4.567, 1.771], [7.28, 9.527, 0.399], [2.612, 5.214, 8.106], [1.531, 10.862, 5.485], [10.617, 8.115, 2.584], [5.455, 5.569, 5.448], [9.355, 6.096, 6.721], [7.036, 8.495, 8.414]], "Zr": [[4.456, 7.882, 10.947], [6.355, 5.321, 9.277], [1.159, 6.998, 5.422], [7.285, 2.406, 1.027], [3.937, 10.533, 8.43], [7.048, 2.927, 6.782], [2.978, 8.112, 2.512], [10.214, 10.174, 8.76], [4.276, 11.155, 0.208], [5.036, 2.02, 3.959], [9.618, 9.295, 5.737], [5.001, 10.197, 3.2], [6.296, 11.2, 6.438], [1.005, 10.098, 11.311]]}}, "structure_relaxed_by_dft": {"cubic_cell_side_angstrom": 11.329, "positions_angstrom": {"Hf": [[7.397, 0.759, 9.385], [2.366, 1.877, 1.862], [9.865, 0.481, 0.101], [9.435, 1.02, 6.418], [1.806, 8.054, 8.826], [9.118, 3.566, 9.297], [4.889, 2.451, 10.127], [3.848, 2.148, 7.318], [10.817, 3.812, 1.185], [1.565, 6.108, 0.821], [4.122, 8.443, 5.807], [7.812, 0.311, 3.607], [10.748, 1.052, 2.855], [7.249, 7.829, 3.387], [7.423, 5.812, 0.822]], "N": [[4.458, 9.315, 1.276], [9.714, 11.206, 4.451], [8.749, 7.789, 4.716], [9.463, 2.758, 7.491], [5.799, 0.199, 4.499], [8.705, 1.091, 1.91], [6.379, 2.767, 2.763], [5.423, 7.937, 4.297], [8.618, 10.545, 10.198], [7.124, 9.813, 2.864], [8.41, 5.487, 9.203], [6.124, 1.025, 11.102], [3.541, 1.07, 9.347], [5.357, 9.567, 7.045], [5.072, 3.0, 5.857], [3.156, 9.339, 4.211], [3.554, 6.668, 1.028], [11.281, 0.035, 10.009], [6.267, 6.902, 10.724], [8.238, 11.032, 7.488], [0.105, 1.824, 1.006], [4.121, 0.632, 2.3], [5.798, 1.133, 8.056], [7.789, 1.682, 5.38]], "O": [[7.58, 4.662, 5.823], [10.888, 5.973, 1.203], [1.397, 6.336, 10.193], [3.241, 3.099, 3.309], [4.519, 3.898, 8.762], [8.695, 1.96, 10.542], [0.084, 8.759, 9.748], [2.075, 3.041, 7.15], [0.855, 6.938, 7.455], [0.001, 5.461, 5.265], [1.332, 8.34, 1.194], [2.585, 9.229, 7.331], [3.554, 2.659, 0.292], [9.47, 8.44, 7.582], [8.682, 4.155, 1.162], [6.201, 4.102, 0.0], [0.149, 8.681, 4.998], [2.723, 9.543, 10.1], [10.902, 10.907, 6.987], [1.288, 1.14, 3.578], [5.991, 6.278, 7.594], [10.814, 10.471, 1.408], [3.177, 6.579, 5.935], [5.327, 9.81, 9.967], [6.636, 5.83, 2.631], [7.049, 3.131, 8.965], [1.678, 6.719, 3.28], [1.55, 4.148, 1.358], [3.509, 0.361, 6.597], [3.634, 7.224, 9.121], [10.573, 3.076, 3.219], [2.213, 0.231, 0.528], [10.781, 3.946, 10.416], [8.367, 7.481, 1.433]], "Sr": [[1.278, 2.085, 9.899], [8.395, 3.959, 3.742], [10.312, 6.642, 10.215], [1.252, 3.459, 4.777], [4.474, 4.518, 1.735], [7.178, 9.447, 0.457], [2.62, 5.203, 8.089], [1.569, 10.813, 5.469], [10.586, 8.088, 2.563], [5.389, 5.517, 5.306], [9.37, 6.022, 6.685], [6.999, 8.399, 8.4]], "Zr": [[4.434, 7.868, 10.877], [6.332, 5.281, 9.226], [1.2, 6.959, 5.348], [7.277, 2.391, 1.007], [3.97, 10.519, 8.424], [7.02, 3.011, 6.739], [2.971, 8.104, 2.485], [10.095, 10.156, 8.741], [4.222, 11.167, 0.333], [4.941, 1.987, 3.91], [9.685, 9.29, 5.674], [4.995, 10.123, 3.279], [6.325, 11.278, 6.488], [1.005, 10.06, 11.257]]}}, "run_times": ["melt and quench on the learned potential PET-MAD-S 1.6 (with VASP's single points, to correct its pressure), 6 runs (99 to 101 atoms): 7,509 to 7,868 s each on 4 vCPUs (AMD EPYC).", "r²SCAN+rVV10 relaxation in VASP, 6 runs (99 to 101 atoms): 361 to 1,408 s each on 16 vCPUs (AMD EPYC, Intel Xeon).", "r²SCAN response to a field in VASP, 4 runs (99 to 101 atoms): 1,350 to 3,814 s each on 16 vCPUs (AMD EPYC, Intel Xeon).", "r²SCAN+rVV10 force constants in VASP, 4 runs (99 to 101 atoms): 621 to 1,172 s each on 16 vCPUs (AMD EPYC).", "r²SCAN+rVV10 elastic constants in VASP, 6 runs (99 to 101 atoms): 990 to 2,969 s each on 16 vCPUs (AMD EPYC).", "HSE06 levels in VASP, 4 runs (99 to 101 atoms): 316 to 431 s each on 16 vCPUs (AMD EPYC).", "r²SCAN optical spectrum in VASP, 4 runs (99 to 101 atoms): 669 to 1,038 s each on 16 vCPUs (AMD EPYC, Intel Xeon)."]}